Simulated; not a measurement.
{"formula": "Lu3Ir2Ge3", "space_group": "Cmcm", "property": "orbital make-up of the electronic states", "method": {"name": "r²SCAN, with Löwdin's projections of the states", "program": "our DFT code", "known_error": "In our tests on 61 crystals, our DFT code and VASP agreed within 0.05 eV on a centre and 1 point on a share nine times in ten, but another choice of orbitals often changes a share by 10 to 60% of itself, and typically moves a centre by 0.1 eV, or by 0.3 for an early metal's d and 0.7 for a metal's p."}, "notes": ["Our DFT code projects the states on free atoms' orbitals, made orthogonal by Löwdin's method, and our own script averages over energy, so counts and shares are approximate.", "A shell's centre is the mean energy of the middle 80% of its filled states, over all its element's atoms, and its marks are the means around their 10% and 90% points. Its count includes its share of the bonds, so a formally empty shell has one too.", "Energies are from the Fermi level, and states are counted down to −12 eV, or −17 for Lu 5d, Ge 4s and Ge 4p. A shell may have gaps between its marks, so its centre is a mean and needn't be a level. Weight in a distant band can pull a mark far out, and the centre too.", "Densities of states are of both spins, and are converged to about 5%, except beside narrow peaks and in dips. Those at the Fermi level are averaged over about 0.1 eV, so beside a steep edge they take in its tail.", "The rest of the states lies in shells that aren't named, such as most elements' outer s, or in no orbital, as between the atoms. Most metals' empty p shells aren't projected on, so their neighbours' counts and shares take in part of that weight.", "The d shell of Lu is wide enough to take in part of the neighbours' states, so its weight in the filled states and at the Fermi level can be too high.", "r²SCAN puts Lu's filled 4f levels too high, so their centre is too shallow.", "These states are calculated without spin–orbit coupling, which would split Ir 5d and Lu 4f."], "structure": {"cell": {"a": 4.254, "b": 10.221, "c": 14.01}, "sites": [["Lu", "4c", 0, 0.1432, 0.25], ["Lu", "8f", 0, 0.4155, 0.1104], ["Ir", "8f", 0, 0.3, 0.6026], ["Ge", "4c", 0, 0.8474, 0.25], ["Ge", "8f", 0, 0.122, 0.0352]], "relaxed_in": "r²SCAN", "starting_structure": "a measured one from the Crystallography Open Database"}, "values": {"filled_shells": {"Lu 5d": {"electrons_per_atom": 2.1, "centre_eV": -3.0, "lower_mark_eV": -8.3, "upper_mark_eV": -0.5}, "Lu 4f": {"electrons_per_atom": 14.0, "centre_eV": -4.91, "lower_mark_eV": -5.0, "upper_mark_eV": -4.8}, "Ir 5d": {"electrons_per_atom": 8.1, "centre_eV": -2.95, "lower_mark_eV": -4.9, "upper_mark_eV": -1.2}, "Ge 4s": {"electrons_per_atom": 1.3, "centre_eV": -9.28, "lower_mark_eV": -11.0, "upper_mark_eV": -4.5}, "Ge 4p": {"electrons_per_atom": 3.0, "centre_eV": -3.47, "lower_mark_eV": -6.1, "upper_mark_eV": -0.8}}, "states_at_the_fermi_level_per_eV_per_atom": 0.34, "mean_states_per_eV_per_atom_in_ranges_from_the_fermi_level": {"−1.5 to 0 eV": 0.57, "−0.3 to 0 eV": 0.37, "0 to 0.3 eV": 0.4, "0 to 1.5 eV": 0.39}, "shares_at_the_fermi_level_percent": {"Lu 5d": 37, "Ir 5d": 27, "Ge 4p": 26, "Ge 4s": 2, "the rest": 8}, "states_at_the_fermi_level_per_eV_per_atom_of_its_element": {"Lu 5d": 0.34, "Lu 4f": 0.003, "Ir 5d": 0.37, "Ge 4s": 0.014, "Ge 4p": 0.24}}, "ground_state": {"method": "r²SCAN", "program": "our DFT code", "energy_above_hull_meV_per_atom": 2, "magnetic_order": "none"}, "notes_on_the_results": {"notes": ["Within 1.5 eV of the Fermi level the density of states, per eV and atom and averaged over about 0.1 eV, is highest (0.86) at the lower end of that range. Within 1.5 eV of the Fermi level it is lowest (0.29) at +0.75 eV."]}, "run_times": {"this_property": ["Our DFT code, r²SCAN single point with density of states (16 atoms, 243 k-points, 1,445-point k-mesh for the density of states): 1.7 min on 16 vCPUs (AMD EPYC)."]}}